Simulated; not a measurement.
{"formula": "Cr2Sb3", "space_group": "C2/m", "property": "Bader charges", "method": {"name": "r²SCAN, with Bader's analysis of the density", "program": "our DFT code", "known_error": "In our tests on over 100 crystals, our DFT code's and VASP's mean charges of an element differed by 0.01 e in the median, and by about 0.3 e at most, in perchlorates, where our DFT code's match a calculation with all the electrons."}, "notes": ["Sites are numbered by element in the order of the structure's list, and are given only where an element's atoms differ by 0.05 e or more.", "A Bader charge is not an oxidation state: in a salt it's usually smaller, and in an alloy it also counts how the atoms share the space.", "Our own script averages the atoms' charges, and gives any maximum of the density on a bond between two like atoms of a non-metal or metalloid to those atoms.", "Electrons between the atoms, as in an electride, count as an atom's unless the density has a maximum there.", "The values leave out spin–orbit coupling.", "The remaining notes are on the crystal's structure and ground state.", "r²SCAN puts the magnetic metals Cr, Fe and Co too low in energy beside many of their compounds, so one that has been made can seem unstable, most of all where that element is among its competing phases.", "r²SCAN can give a metal moments that are too large, or that the real one lacks, and can choose the wrong order.", "r²SCAN's large moments on Cr made several metals' volumes over 5% too large in our tests."], "caution": "The crystal's structure or ground state is in some doubt; see the notes after the results.", "structure": {"cell": {"a": 13.386, "b": 4.084, "c": 9.261, "beta": 113.66}, "sites": [["Cr", "4i", 0.1105, 0, 0.3304], ["Cr", "4i", 0.2376, 0, 0.126], ["Sb", "4i", 0.1116, 0, 0.8059], ["Sb", "4i", 0.3372, 0, 0.4514], ["Sb", "4i", 0.3984, 0, 0.8698]], "relaxed_in": "r²SCAN", "starting_structure": "a guess, made by putting other elements into a known structure and scaling its cell"}, "values": {"mean_charges_e": {"Cr": 0.7, "Sb": -0.47}, "charges_of_unlike_sites_e": {"Sb1": -0.54, "Sb2": -0.44, "Sb3": -0.43}, "mean_basin_volumes_Å3": {"Cr": 13.4, "Sb": 29.7}}, "ground_state": {"method": "r²SCAN", "program": "our DFT code", "energy_above_hull_meV_per_atom": 115, "magnetic_order": "antiferromagnetic"}, "notes_on_the_results": {"notes": ["The remaining notes are on the crystal's structure and ground state.", "The crystal's relaxation moved far from the starting structure."]}, "run_times": {"this_property": ["Our DFT code, r²SCAN single point with Bader charges (20 atoms, 192 k-points, spin-polarised): 65 s on 16 vCPUs (AMD EPYC)."]}}